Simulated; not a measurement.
{"formula": "Ni7(PO4)6", "space_group": "P-1", "property": "magnetic ground state among collinear orders", "method": {"name": "r²SCAN+U (U = 2.4 eV on Ni)", "program": "dft", "known_error": "On oxides and halides with a U in our tests, it told rightly whether a magnet has a net moment or is an antiferromagnet in 158 of 184, missed measured ordered moments by 0.3 μB on average, and gave an order to 10 of 11 that really have none. Its competing phases and elements may have used any of our builds. Put on one zero, their energies agreed within 0.13 meV per atom in nine of ten, but about one magnetic run in fifty ended in another state."}, "notes": ["The moments are spins alone, and a site's is that within a sphere whose radius is about 0.4 of its atom's shortest bond.", "A label such as Ni1 counts that element's sites, in the structure's order.", "The polarisation is averaged over about 0.1 eV."], "caution": "Some of these results are doubtful; see the notes after them.", "structure": {"cell": {"a": 6.25, "b": 7.846, "c": 9.171, "alpha": 104.92, "beta": 108.49, "gamma": 100.94}, "sites": [["Ni", "1a", 0, 0, 0], ["Ni", "2i", 0.0484, 0.7148, 0.5176], ["Ni", "2i", 0.2639, 0.8042, 0.2734], ["Ni", "2i", 0.3842, 0.4564, 0.1119], ["P", "2i", 0.0941, 0.5933, 0.8351], ["P", "2i", 0.2316, 0.1355, 0.7737], ["P", "2i", 0.4003, 0.237, 0.3756], ["O", "2i", 0.0145, 0.1802, 0.6675], ["O", "2i", 0.0672, 0.5515, 0.6556], ["O", "2i", 0.1202, 0.7882, 0.9283], ["O", "2i", 0.1245, 0.5361, 0.1612], ["O", "2i", 0.2109, 0.9329, 0.7109], ["O", "2i", 0.2324, 0.1842, 0.9492], ["O", "2i", 0.2572, 0.2825, 0.4799], ["O", "2i", 0.2735, 0.0462, 0.2386], ["O", "2i", 0.3116, 0.5331, 0.9168], ["O", "2i", 0.367, 0.7656, 0.4972], ["O", "2i", 0.4597, 0.2511, 0.7722], ["O", "2i", 0.458, 0.3808, 0.3007]], "relaxed_in": "r²SCAN+U (U = 2.4 eV on Ni)", "starting_structure": "a calculated one from the Materials Project"}, "values": {"magnetic_order": "ferromagnetic", "kind_of_order_is_decided_in_this_method": false, "net_moment_μB_per_formula_unit": 10.0, "magnetisation_T": 0.3, "site_moments_μB": {"Ni1": 1.69, "Ni2": 1.48, "Ni3": 1.61, "Ni4": 1.52, "O2": -0.03, "O5": -0.09, "O7": -0.19, "O8": -0.03, "O10": -0.06, "O12": -0.1}, "spin_polarisation_at_fermi_level_percent": 100, "whole_band_gap_of_the_insulating_spin_eV": 3.47, "list_of_orders": [{"order": "parallel spins", "energy_meV_per_magnetic_atom": 0}, {"order": "spins opposed in none of the Ni4–Ni4 pairs at 3.00 Å, none of the Ni3–Ni4 pairs at 3.10 Å, none of the Ni2–Ni3 pairs at 3.11 Å, none of the Ni2–Ni2 pairs at 3.22 Å and all of the Ni1–Ni3 pairs at 3.42 Å", "energy_meV_per_magnetic_atom": 1.5}, {"order": "spins opposed in none of the Ni4–Ni4 pairs at 3.00 Å, half of the Ni3–Ni4 pairs at 3.10 Å, half of the Ni2–Ni3 pairs at 3.11 Å, none of the Ni2–Ni2 pairs at 3.22 Å and half of the Ni1–Ni3 pairs at 3.42 Å", "energy_meV_per_magnetic_atom": 15.4}, {"order": "spins opposed in all of the Ni4–Ni4 pairs at 3.00 Å, half of the Ni3–Ni4 pairs at 3.10 Å, none of the Ni2–Ni3 pairs at 3.11 Å, none of the Ni2–Ni2 pairs at 3.22 Å and none of the Ni1–Ni3 pairs at 3.42 Å", "energy_meV_per_magnetic_atom": 24}]}, "ground_state": {"method": "r²SCAN+U", "program": "dft", "energy_above_hull_meV_per_atom": 86}, "notes_on_the_results": {"notes": ["By their coarse meshes of k-points, the list's energies can be several meV off.", "The magnetic order is undecided, since the lowest states are too close to rank with confidence. The values are for one of them.", "This is the lowest state found from 50 collinear starts. The list's distances and energies, per Ni, are from rougher runs with fewer k-points, on the structure relaxed from parallel spins. The list leaves out further states, from +16.1 up.", "The electrons with a U may settle in several states, and this is the lowest that a search found in this cell.", "The ground state's Fermi level lies about 0.6 eV below a gap of about 2.5 eV, with 4 holes between them for every 37 atoms. It is a half-metal, with its gap in the minority spin.", "The crystal comes out as a metal with its U, which suits insulators: a U favours moments, and an order of charges or orbitals that would open a gap can be missed."]}}